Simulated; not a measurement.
{"formula": "LaCO", "space_group": "C2/m", "property": "infrared spectrum", "method": {"name": "r²SCAN, from the harmonic vibrations at Γ and the Born charges", "program": "dft", "known_error": "In our tests of r²SCAN on 200 measured infrared and Raman lines of 41 crystals, half of the frequencies were within 1.6% and nine in ten within 7%, soft ones worst, but no intensity was compared with a measurement."}, "notes": ["By symmetry, the optical modes are 6Ag + 3Bg, seen in Raman spectra alone; and 2Au + 4Bu, seen in infrared spectra alone.", "Only a few kinds of bond are examined in naming a mode's motion, so it may also stretch others.", "The lines are at their harmonic, transverse frequencies. Stability away from Γ wasn't calculated. Intensities are areas, averaged over directions and for a mole of the formula as it's written. A relative one has the largest as 100, and is null where symmetry forbids the line. Brackets give the direction of the field that is absorbed. Only the main shares of the kinetic energy are given.", "The remaining notes are on the crystal's structure and ground state.", "The gap in r²SCAN is typically 20 to 30% too narrow, by our tests."], "caution": "Some of these results are doubtful; see the notes after them.", "values": {"infrared_active_lines": 6, "strongest_line_cm-1": 244, "its_intensity_km_per_mol": 414, "total_intensity_km_per_mol": 2089, "highest_polar_longitudinal_frequency_cm-1": 526, "lines": [{"frequency_cm-1": 89, "symmetry": "Bg", "relative_intensity": null, "raman_active": true, "kinetic_energy": "La 90%"}, {"frequency_cm-1": 102, "symmetry": "Ag", "relative_intensity": null, "raman_active": true, "kinetic_energy": "La 97%"}, {"frequency_cm-1": 177, "symmetry": "Ag", "relative_intensity": null, "raman_active": true, "kinetic_energy": "La 84%"}, {"frequency_cm-1": 206, "symmetry": "Bg", "relative_intensity": null, "raman_active": true, "kinetic_energy": "C 85%", "motion": "turns C₂ groups"}, {"frequency_cm-1": 224, "symmetry": "Bu (⊥ b)", "relative_intensity": 93, "raman_active": false, "kinetic_energy": "C 81%", "motion": "shifts C₂ groups"}, {"frequency_cm-1": 225, "symmetry": "Au (∥ b)", "relative_intensity": 93, "raman_active": false, "kinetic_energy": "C 79%", "motion": "shifts C₂ groups"}, {"frequency_cm-1": 244, "symmetry": "Bu (⊥ b)", "relative_intensity": 100, "raman_active": false, "kinetic_energy": "C 77%", "motion": "shifts C₂ groups"}, {"frequency_cm-1": 270, "symmetry": "Ag", "relative_intensity": null, "raman_active": true, "kinetic_energy": "C 78%, La 16%", "motion": "turns C₂ groups"}, {"frequency_cm-1": 302, "symmetry": "Au (∥ b)", "relative_intensity": 72, "raman_active": false, "kinetic_energy": "O 82%", "motion": "stretches La–O"}, {"frequency_cm-1": 310, "symmetry": "Bu (⊥ b)", "relative_intensity": 85, "raman_active": false, "kinetic_energy": "O 84%", "motion": "stretches La–O"}, {"frequency_cm-1": 352, "symmetry": "Bg", "relative_intensity": null, "raman_active": true, "kinetic_energy": "O 92%", "motion": "stretches La–O"}, {"frequency_cm-1": 363, "symmetry": "Ag", "relative_intensity": null, "raman_active": true, "kinetic_energy": "O 92%", "motion": "stretches La–O"}, {"frequency_cm-1": 385, "symmetry": "Ag", "relative_intensity": null, "raman_active": true, "kinetic_energy": "O 97%", "motion": "stretches La–O"}, {"frequency_cm-1": 431, "symmetry": "Bu (⊥ b)", "relative_intensity": 60, "raman_active": false, "kinetic_energy": "O 80%, C 17%", "motion": "stretches La–O"}, {"frequency_cm-1": 1921, "symmetry": "Ag", "relative_intensity": null, "raman_active": true, "kinetic_energy": "C 100%", "motion": "stretches C–C"}]}, "structure": {"cell": {"a": 7.087, "b": 4.003, "c": 7.351, "beta": 95.47}, "sites": [["La", "4i", 0.184, 0, 0.2077], ["C", "4i", 0.4594, 0, 0.5718], ["O", "4i", 0.1524, 0, 0.8794]], "relaxed_in": "r²SCAN", "starting_structure": "a calculated one from the Materials Project"}, "ground_state": {"method": "r²SCAN", "program": "dft", "energy_above_hull_meV_per_atom": 34, "magnetic_order": "none"}, "notes_on_the_results": {"notes": ["The second strongest line, at 225 cm⁻¹, is 93% as strong as the strongest, so a small error could make them change places.", "The Born charges, as means over directions and each element's atoms, are 3.99 for La, −1.25 for C and −2.74 for O."]}, "run_times": {"this_property": ["r²SCAN DFPT Γ-point phonons, permittivity and Born charges with their ground state (6 atoms, 96 k-points, further k-points of its own for the field's response): 13 s on 16 vCPUs (AMD EPYC)."]}}